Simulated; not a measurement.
{"formula": "TiSnO4", "space_group": "I4_1md", "property": "phonon spectrum", "method": {"name": "harmonic phonons by finite displacements in r²SCAN", "program": "The DFT code for the forces and phonopy 4.13 for the interpolation, with our own scripts for the force constants and sums", "known_error": "In our tests of r²SCAN on insulators without moments, the highest optical frequency at Γ, without any longitudinal shift, was typically 1.3% from the measured one (91 crystals) and the entropy at 298 K 1.2% (62), with nine in ten within about 6 and 4%, but one soft polar mode was 30% too low."}, "notes": ["The force constants are from frozen waves at 4 distinct wavevectors, on a superlattice that is at least 11 Å across.", "The LO–TO splitting is from Born charges and ε∞ found by perturbation theory with r²SCAN.", "The sums over the modes are given whether or not the crystal survives to each temperature, and leave out anharmonicity and thermal expansion.", "An instability between the calculated wavevectors could be missed, as could a weak one to a uniform strain.", "The Debye temperature is that of a Debye spectrum with the same mean frequency, and can lie far from the usual one, which rests on the sound waves.", "The dispersion's lines are in the reciprocal axes of the conventional cell, and run from Γ up to the wave that doubles the primitive cell. A point with * is interpolated, which is least sure for the lowest branches, and can make a real mode imaginary. At ζ = 0 the longitudinal modes have their shift for that direction.", "Wavevectors q are in the reciprocal axes of the conventional cell.", "The values leave out spin–orbit coupling.", "The remaining notes are on the crystal's structure and ground state.", "The gap in r²SCAN is typically 20 to 30% too narrow, by our tests."], "values": {"has_imaginary_modes": false, "highest_frequency_cm-1": 788, "optical_frequencies_at_gamma_cm-1": [79, 79, 136, 147, 148, 148, 235, 235, 255, 255, 270, 274, 335, 344, 344, 385, 385, 410, 438, 438, 457, 457, 460, 493, 507, 515, 515, 589, 606, 606, 705, 707, 780], "frequencies_at_zone_boundary_cm-1": {"q = (1/2, 0, 1/2)": [38, 95, 133, 145, 161, 197, 200, 202, 218, 235, 264, 268, 278, 292, 301, 305, 310, 346, 350, 368, 388, 408, 449, 460, 481, 482, 507, 512, 548, 568, 608, 634, 700, 710, 746, 762], "q = (0, 0, 1)": [61, 61, 96, 96, 124, 124, 192, 192, 251, 251, 281, 281, 298, 298, 310, 310, 326, 326, 363, 363, 421, 421, 443, 443, 485, 485, 500, 500, 577, 577, 611, 611, 679, 679, 762, 762], "q = (1/2, 1/2, 0)": [106, 106, 118, 118, 151, 151, 179, 179, 228, 228, 271, 271, 281, 281, 294, 294, 362, 362, 389, 389, 413, 413, 463, 463, 471, 471, 500, 500, 557, 557, 644, 644, 661, 661, 781, 781]}, "dispersion_cm-1": {"(ζ, 0, 0)": {"ζ = 0": [0, 0, 0, 79, 109, 136, 147, 148, 230, 235, 247, 255, 270, 274, 335, 342, 344, 385, 385, 396, 410, 438, 438, 457, 460, 493, 507, 513, 515, 535, 589, 606, 705, 707, 771, 780], "ζ = 1/2*": [75, 90, 92, 117, 133, 157, 176, 190, 191, 242, 249, 267, 282, 287, 293, 332, 350, 370, 371, 382, 402, 436, 443, 463, 474, 477, 493, 507, 555, 563, 613, 627, 674, 692, 763, 787], "ζ = 1": [61, 61, 96, 96, 124, 124, 192, 192, 251, 251, 281, 281, 298, 298, 310, 310, 326, 326, 363, 363, 421, 421, 443, 443, 485, 485, 500, 500, 577, 577, 611, 611, 679, 679, 762, 762]}, "(ζ, ζ, 0)": {"ζ = 0": [0, 0, 0, 79, 109, 136, 147, 148, 230, 235, 247, 255, 270, 274, 335, 342, 344, 385, 385, 396, 410, 438, 438, 457, 460, 493, 507, 513, 515, 535, 589, 606, 705, 707, 771, 780], "ζ = 1/4*": [72, 87, 106, 113, 138, 142, 162, 166, 198, 217, 256, 261, 280, 284, 319, 323, 343, 377, 384, 399, 409, 429, 452, 457, 475, 481, 486, 506, 545, 562, 598, 617, 690, 693, 775, 783], "ζ = 1/2": [106, 106, 118, 118, 151, 151, 179, 179, 228, 228, 271, 271, 281, 281, 294, 294, 362, 362, 389, 389, 413, 413, 463, 463, 471, 471, 500, 500, 557, 557, 644, 644, 661, 661, 781, 781]}, "(0, 0, ζ)": {"ζ = 0": [0, 0, 0, 79, 79, 136, 147, 148, 148, 235, 235, 255, 255, 270, 274, 344, 344, 373, 385, 410, 438, 438, 457, 457, 460, 490, 507, 515, 515, 588, 606, 606, 690, 705, 758, 780], "ζ = 1/2*": [33, 33, 92, 92, 191, 208, 209, 209, 227, 227, 227, 272, 272, 283, 283, 300, 330, 346, 346, 384, 400, 400, 442, 473, 473, 474, 514, 514, 552, 579, 604, 604, 692, 706, 750, 770], "ζ = 1": [61, 61, 96, 96, 124, 124, 192, 192, 251, 251, 281, 281, 298, 298, 310, 310, 326, 326, 363, 363, 421, 421, 443, 443, 485, 485, 500, 500, 577, 577, 611, 611, 679, 679, 762, 762]}}, "density_of_states": {"bin_width_cm-1": 40, "percent_of_modes": [0, 2, 6, 6, 7, 7, 7, 8, 7, 6, 5, 9, 8, 3, 3, 5, 1, 5, 2, 4]}, "mean_frequency_cm-1": 379, "mean_frequency_by_element_cm-1": {"Ti": 274, "Sn": 207, "O": 449}, "debye_temperature_of_the_mean_frequency_K": 728, "widest_gap_cm-1": 25, "branch_groups": [{"branches": 32, "range_cm-1": [0, 644], "kinetic_energy_percent": {"O": 63, "Sn": 18, "Ti": 18}}, {"branches": 2, "range_cm-1": [661, 716], "kinetic_energy_percent": {"O": 94}}, {"branches": 2, "range_cm-1": [741, 788], "kinetic_energy_percent": {"O": 94}}], "zero_point_energy_meV_per_atom": 70.5, "vibrational_free_energy_meV_per_atom": {"50 K": 70, "100 K": 69, "200 K": 62, "298 K": 47, "600 K": -32, "1000 K": -193}, "vibrational_entropy_J_per_K_mol_atoms": {"50 K": 0.9, "100 K": 3.7, "200 K": 10.9, "298 K": 17.5, "600 K": 32.3, "1000 K": 44.3}, "isochoric_heat_capacity_J_per_K_mol_atoms": {"50 K": 2.1, "100 K": 6.7, "200 K": 14.3, "298 K": 18.6, "600 K": 23.0, "1000 K": 24.2}, "isochoric_specific_heat_at_298_K_J_per_g_K": 0.484, "mean_on_site_force_constant_N_per_m": {"Ti": 275, "Sn": 415, "O": 219}, "rms_displacement_along_one_axis_at_298_K_Å": {"Ti": 0.085, "Sn": 0.058, "O": 0.073}, "rms_displacement_along_one_axis_at_0_K_Å": {"Ti": 0.044, "Sn": 0.03, "O": 0.054}, "rms_displacement_by_axis_at_298_K_Å": {"Ti": {"c": 0.059, "perpendicular to c": 0.096}, "Sn": {"c": 0.051, "perpendicular to c": 0.062}, "O": {"c": 0.065, "perpendicular to c": 0.076}}}, "structure": {"cell": {"a": 6.618, "c": 6.177}, "sites": [["Ti", "4a", 0, 0, 0], ["Sn", "4a", 0, 0, 0.4978], ["O", "8b", 0, 0.1932, 0.7589], ["O", "8b", 0, 0.1965, 0.2363]], "relaxed_in": "r²SCAN", "starting_structure": "a calculated one from the Alexandria database"}, "ground_state": {"method": "r²SCAN", "program": "dft", "energy_above_hull_meV_per_atom": 49, "magnetic_order": "none"}, "notes_on_the_results": {"notes": ["The optical frequencies at Γ are without the shift of the longitudinal modes, which takes none above the highest.", "The zone's boundary is listed only where a wave doubles the cell. The softest mode there has 82% of its kinetic energy on Ti and 16% on Sn, and moves the atoms mostly perpendicular to c. Ti moves furthest.", "The remaining notes are on the crystal's structure and ground state.", "Another structure of this formula, one from the Materials Project in space group Cmmm, lies 24 meV per atom below the crystal."]}, "run_times": {"this_property": ["r²SCAN single point (12 atoms, 6×6×6 k-mesh): 15 s on 4 vCPUs (AMD EPYC).", "r²SCAN single point, 49 runs: from 9 s (12 atoms, 6×6×6 k-mesh) to 45 s (24 atoms, 108 k-points) on 16 vCPUs, summing to 16 min.", "r²SCAN DFPT permittivity and Born charges with their ground state (12 atoms, 5×5×5 k-mesh, further k-points of its own for the field's response): 9 s on 16 vCPUs (AMD EPYC).", "phonopy, phonon spectrum and thermal properties from given force constants (12 atoms): 2 s on 4 vCPUs (AMD EPYC).", "phonopy, phonon density of states from given force constants (12 atoms): 2 s on 4 vCPUs (AMD EPYC).", "phonopy, phonon dispersion from given force constants (12 atoms): 1 s on 4 vCPUs (AMD EPYC).", "Together these used 4.4 vCPU-hours."]}}